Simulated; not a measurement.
{"formula": "Ca4AsPO", "space_group": "I4mm", "property": "Raman spectrum", "method": {"name": "harmonic modes at Γ, from force constants, Born charges and Raman tensors by perturbation theory in r²SCAN, with Placzek's formula for a powder's areas at 532 nm and 300 K, off resonance", "program": "The DFT code, with our own scripts for the modes, their symmetries and their areas", "known_error": "In our tests on 40 insulators, half of 110 measured Raman lines were met within 1.4%, and nine in ten within 7%; the line of largest area was the one that is measured strongest in 8 of 10 crystals (whose spectra we took from memory), and no efficiency was set against a measured one."}, "notes": ["Strongest means of largest area. Widths aren't calculated, and a narrow line may stand taller.", "Only a few kinds of bond are examined in naming a mode's motion, so it may also stretch others.", "Stability away from Γ wasn't calculated.", "The remaining notes are on the crystal's structure and ground state.", "The gap in r²SCAN is typically 20 to 30% too narrow, by our tests."], "caution": "Some of these results are doubtful; see the notes after them.", "structure": {"cell": {"a": 4.508, "c": 15.245}, "sites": [["Ca", "2a", 0, 0, 0], ["Ca", "2a", 0, 0, 0.3455], ["Ca", "4b", 0, 0.5, 0.1679], ["As", "2a", 0, 0, 0.8071], ["P", "2a", 0, 0, 0.5342], ["O", "2a", 0, 0, 0.164]], "relaxed_in": "r²SCAN", "starting_structure": "a calculated one from the Alexandria database"}, "values": {"lines_allowed_by_symmetry": 12, "strongest_line_cm-1": 134, "strongest_line_percent_of_area": 47, "strongest_line_efficiency_1e-9_per_cm_per_sr": 200, "total_efficiency_1e-9_per_cm_per_sr": 430, "lines": [{"frequency_cm-1": 105, "symmetry": "E", "area_percent_of_strongest": 9, "kinetic_energy_and_motion": "Ca 69%, As 30%"}, {"frequency_cm-1": 127, "symmetry": "E", "area_percent_of_strongest": 45, "kinetic_energy_and_motion": "As 40%, Ca 34%, P 24%"}, {"frequency_cm-1": 129, "symmetry": "A1", "area_percent_of_strongest": 10, "kinetic_energy_and_motion": "Ca 51%, O 48%"}, {"frequency_cm-1": 134, "symmetry": "E", "area_percent_of_strongest": 100, "kinetic_energy_and_motion": "Ca 96%"}, {"frequency_cm-1": 141, "symmetry": "B1", "area_percent_of_strongest": "<1", "kinetic_energy_and_motion": "Ca 100%"}, {"frequency_cm-1": 173, "symmetry": "E", "area_percent_of_strongest": 6, "kinetic_energy_and_motion": "P 60%, Ca 39%"}, {"frequency_cm-1": 182, "symmetry": "A1", "area_percent_of_strongest": 3, "kinetic_energy_and_motion": "As 68%, Ca 27%"}, {"frequency_cm-1": 216, "symmetry": "A1", "area_percent_of_strongest": 29, "kinetic_energy_and_motion": "Ca 94%"}, {"frequency_cm-1": 256, "symmetry": "A1", "area_percent_of_strongest": 6, "kinetic_energy_and_motion": "P 82%"}, {"frequency_cm-1": 259, "symmetry": "E", "area_percent_of_strongest": 4, "kinetic_energy_and_motion": "Ca 81%, O 18%"}, {"frequency_cm-1": 315, "symmetry": "A1", "area_percent_of_strongest": 2, "kinetic_energy_and_motion": "Ca 57%, O 36%"}, {"frequency_cm-1": 445, "symmetry": "E", "area_percent_of_strongest": "<1", "kinetic_energy_and_motion": "O 74%, Ca 25%; stretches Ca–O"}], "optical_modes_by_where_symmetry_allows_them": {"Raman": "B1", "Raman and infrared": "5A1 + 6E"}, "mean_electronic_permittivity": 6.7}, "ground_state": {"method": "r²SCAN", "program": "dft", "energy_above_hull_meV_per_atom": 1, "magnetic_order": "none"}, "notes_on_the_results": {"notes": ["For the three strongest lines, the sites with at least 15% of the kinetic energy are: Ca2 (63%) and Ca1 (32%) in the E line at 134 cm⁻¹; As (40%), Ca3 (27%) and P (24%) in the E line at 127 cm⁻¹; Ca1 (71%) and Ca2 (23%) in the A1 line at 216 cm⁻¹. An element's sites are numbered in the structure's order.", "With a least direct gap of only 1.84 eV in r²SCAN, the Raman strengths are rough, and in our test a gap of 1.2 eV gave ZnO the wrong strongest line. They grow fast as a gap narrows, so any error in the gap shows in them, and a laser of 2.33 eV that is near the real gap, or above it, gives other strengths, by resonance.", "Polar modes are given at their transverse frequencies, with only the Raman area that is scattered within about 15 cm⁻¹ of those. Their longitudinal and oblique waves scatter at other frequencies, up to 487 cm⁻¹, and are left out of the lines, the total and the shares."]}, "run_times": {"this_property": ["r²SCAN DFPT Γ-point phonons, permittivity and Born charges with their ground state (7 atoms, 100 k-points, 600-point k-mesh for the density and further k-points of its own for the field's response): 45 s on 16 vCPUs (Intel Xeon).", "r²SCAN DFPT Raman tensors and χ⁽²⁾ with their ground state (7 atoms, 5×5×5 k-mesh, 12×12×12 k-mesh for the density and further k-points of its own for the field's response): 3.4 min on 16 vCPUs (Intel Xeon).", "Together these used 66 vCPU-minutes."]}}